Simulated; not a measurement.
{"fragment": "CF3C(O)2CHC(CF3)O", "formula": "C5HO3F6", "face": "Ir(111)", "about": "Part of a network of reactions for the thermal atomic layer deposition of Ir on itself. The slab was cut from the crystal at rev-vdW-DF2's lattice (a = 3.859 Å), and is 11.1 Å thick, with its lowest 67% of atoms held. In rev-vdW-DF2's tests of this slab with Cl, CO and an adatom, a finer k-mesh than the energies' moved an energy of adsorption by up to 0.02 eV (1.0%), a wider cell (where the site was the same) by 0.05 eV (2.3%), and more held layers by 0.06 eV (2.9%), where the percentages are of those energies' mean size.", "method": "Plane-wave PAW DFT. rev-vdW-DF2 made the structures and vibrations, from starts that learned potentials proposed, and r²SCAN+rVV10, optB88-vdW and RPBE are single points on those structures. optB88-vdW is close kin to rev-vdW-DF2, so their agreement shows little, and RPBE has no dispersion, so it binds large fragments too weakly. A star marks what is adsorbed. Each fragment is alone in its cell on a clean face, where a film that grows is crowded and rough. Energies are electronic, with no zero-point energy unless they say so. The slab is Ir150, with its lowest 100 atoms held, in a cell of 1.61 nm² by 30 Å, with a dipole correction. Its k-mesh is 2×2 shifted for structures and 3×3 shifted for energies, which are extrapolated from a Gaussian smearing of 0.2 eV. Each energy had a search for lower electronic states. rev-vdW-DF2's also tested for a magnet, and the other methods have spin only where it found one. Free molecules and solids were relaxed in rev-vdW-DF2 too, in cells and meshes of their own, and each method has one cutoff for them and the slab. Atoms count as bonded within 1.22 times the sum of their covalent radii plus 0.1 Å, and hollows of different stacking aren't told apart. Wavenumbers are with the slab held still, so by the reduced mass the stretch of a bond to one of its atoms is too low, by up to about half where that atom is much the lighter.", "search": "The learned potential PET-MAD relaxed 112 starts, which were made by docking it at random sites. It then tried 96 changes to the lowest. Another learned potential relaxed 144 more starts. DFT relaxed 4 of the proposed structures.", "known_errors": ["Against 9 binding energies of H, O and small molecules on Ru, Rh and Ir, derived from measurements, the mean absolute error was 0.33 eV (29% of the mean size) in rev-vdW-DF2, 0.49 (43%) in r²SCAN+rVV10, 0.33 (29%) in optB88-vdW and 0.29 (25%) in RPBE. In rev-vdW-DF2, all of them were too strong. RPBE's error is mostly that of NH₃ and two alkanes, which it binds too weakly or not at all. In rev-vdW-DF2, 7 differences between them of over 0.2 eV (0.61 on average) were 25% off, and 100% had the right sign. So rev-vdW-DF2 missed our pass mark (0.2 eV and 25%, with differences under 50% off and 85% right in sign). Trends between faces are barely tested. No measured case had a halogen, a precursor or a large ligand, or was on Mo or a compound.", "A random 75 early fragments were searched again, about three times as hard and from another seed. In rev-vdW-DF2 that found a state over 0.1 eV lower (3% of a mean formation energy) in 6 of them, by at most 0.8 eV. The larger ones among them had had about 50 to 65 starts on PET-MAD, where later ones have 112."], "first_starts_that_became_something_else_on_PET-MAD": {"hfac* + O*": 41, "cyclo[C(CF3)(O)CH(C(CF3)(O))O]*": 4, "CF3C(O)CHOC(CF3)O*": 3, "CHC(CF3)O* + CF3C(O)O*": 3, "others": 4}, "formation_energy_eV": {"reaction": "3 H2O(g) + 5 CH4(g) + 6 HF(g) → CF3C(O)2CHC(CF3)O* + 15.5 H2(g)", "rev-vdW-DF2": 9.19, "r²SCAN+rVV10": 9.47, "optB88-vdW": 8.83, "RPBE": 12.8, "range": "3.97 eV, 39% of their mean size (0.64 eV without RPBE)", "signs": "agree"}, "in_rev-vdW-DF2": {"bonded": "O to 1 Ir (×3); C to 1 Ir", "bonds_to_the_slab_Å": {"O1–Ir(s)": [2.11], "C3–Ir(s)": [2.14], "O6–Ir(s)": [1.99], "O7–Ir(s)": [1.99]}, "own_bonds_Å": {"O1–C2": 1.26, "C2–C3": 1.46, "C3–C5": 1.6, "C5–O6": 1.38, "C5–O7": 1.38, "C5–C8": 1.57, "C8–F9": 1.35, "C8–F10": 1.34, "C8–F11": 1.36, "C2–C12": 1.55, "C12–F13": 1.36, "C12–F14": 1.34, "C12–F15": 1.34}, "bader_charge_e": -1.15, "bader_charges_e": {"O1": -1.03, "C2": 0.85, "C3": -0.12, "C5": 1.11, "O6": -0.93, "O7": -0.94, "C8": 1.77, "F9": -0.62, "F10": -0.62, "F11": -0.62, "C12": 1.79, "F13": -0.62, "F14": -0.62, "F15": -0.61}, "work_function_eV": {"clean": 5.75, "with_it": 6.04}, "d_band_centre_of_the_bonded_atoms_when_clean_eV": -2.13, "largest_move_of_a_slab_atom_Å": 0.09, "wavenumbers_cm-1": "35 42 58 67 81 86 120 158 169 184 206 219 250 286 323 342 405 462 480 506 516 525 534 556 597 620 690 703 720 761 820 859 951 997 1033 1052 1094 1101 1132 1165 1182 1213 1293 1476 3015", "poses_and_their_eV_above_it_on_the_structures_mesh": [["O to 1 Ir (×3); C to 1 Ir", 0.0], ["O to 1 Ir (×3); C to 1 Ir", 0.05], ["O to 1 Ir (×3); C to 1 Ir (×2)", 0.28]], "structure_Å": "O1 0.00 0.00 2.15; C2 0.69 0.92 2.68; C3 0.80 2.29 2.20; H4 1.62 2.81 2.70; C5 -0.53 3.14 2.49; O6 -0.36 4.43 2.03; O7 -1.65 2.48 2.01; C8 -0.76 3.28 4.03; F9 0.27 3.91 4.63; F10 -1.88 3.97 4.29; F11 -0.89 2.06 4.61; C12 1.51 0.43 3.89; F13 2.60 -0.23 3.41; F14 1.96 1.44 4.66; F15 0.81 -0.42 4.66; Ir(s) -0.31 -0.10 0.07; Ir(s) 1.09 2.28 0.08; Ir(s) -0.30 4.68 0.06; Ir(s) -1.72 2.27 0.03"}, "run_times": ["a search for a fragment's poses with the learned potential PET-MAD (165 atoms): 2,197 s on 16 vCPUs (Intel Xeon).", "relaxations with a learned potential, and not DFT (165 atoms): 45 s on one shared H100.", "rev-vdW-DF2 relaxation of a slab, 5 runs (150 to 165 atoms): 177 to 586 s each on 16 vCPUs (AMD EPYC, Intel Xeon).", "a run of the DFT code that needed more memory, 2 runs (150 to 165 atoms): 260 to 403 s each on 16 vCPUs (AMD EPYC, Intel Xeon).", "rev-vdW-DF2 single point on a slab, with a search for lower electronic states, 2 runs (150 to 165 atoms): 962 to 2,017 s each on 32 vCPUs (AMD EPYC, Intel Xeon).", "r²SCAN+rVV10 single point on a slab, with a search for lower electronic states, 2 runs (150 to 165 atoms): 475 to 822 s each on 16 vCPUs (AMD EPYC).", "optB88-vdW single point on a slab, with a search for lower electronic states, 2 runs (150 to 165 atoms): 189 to 553 s each on 16 vCPUs (AMD EPYC, Intel Xeon).", "RPBE single point on a slab, with a search for lower electronic states, 2 runs (150 to 165 atoms): 123 to 230 s each on 16 vCPUs (AMD EPYC, Intel Xeon).", "rev-vdW-DF2 single point on a slab, with a search for lower electronic states (150 atoms): 111 s on 16 vCPUs (AMD EPYC).", "rev-vdW-DF2 force constants of an adsorbate by finite differences in the DFT code, 3 runs (165 atoms): 1,705 to 4,221 s each on 16 vCPUs (AMD EPYC, Intel Xeon)."]}